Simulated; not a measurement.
{"formula": "RhPd6Au", "space_group": "P4/mmm", "property": "magnetocrystalline anisotropy and orbital moments", "method": {"name": "r²SCAN with spin–orbit coupling, in the projected form, by second variation, summed by tetrahedra", "program": "dft", "known_error": "On 20 ferromagnetic metals in our tests, given their measured structures and orders, it had the measured easy direction for 16 and the anisotropy constant within a factor of two for 10, but another order can reverse its sign. r²SCAN has no unique form for spins that can tilt. On 60 random magnets with small cells, in the DFT code but with smearing, older PAW data and coarser k-meshes, the spin–orbit part in its multicollinear form, which we trust less, differed from the projected form's by a median of 21%, and had the other sign for 6. In the projected form, second variation came within 10% of self-consistent runs for 56 of the 58 of those that had both."}, "notes": ["The anisotropy field is 2K/M, the magnetic hardness is √(K/μ₀M²), and the bound on the energy product is for a coercivity as large as that field.", "With so heavy an element, second variation can be a third off a self-consistent result.", "The anisotropy is for 0 K, and includes the dipolar energy. We haven't tested the orbital moments against measurements.", "An element's sites are numbered as they come in the structure.", "The remaining notes are on the crystal's structure and ground state.", "The magnetic orders were compared without spin–orbit coupling, which is strong on Rh, and can change which is lowest.", "r²SCAN can give a metal moments that are too large, or that the real one lacks, and can choose the wrong order."], "values": {"anisotropy_constant_MJ_per_m3": 1.17, "anisotropy_energy_meV_per_magnetic_atom": 0.89, "easy_axis": "c", "direction_is_clear_of_the_k_point_error": true, "anisotropy_field_T": 8.0, "magnetic_hardness_parameter": 3.28, "bound_on_the_energy_product_kJ_per_m3": 27, "spin_magnetisation_T": 0.37, "orbital_moments_μB": {"spins along c": {"Rh": 0.13, "Pd1": 0.06, "Pd2": 0.031, "Pd3": 0.045, "Au": 0.03}, "spins along a": {"Rh": 0.129, "Pd1": 0.06, "Pd2": 0.042, "Pd3": 0.04, "Au": 0.024}}}, "structure": {"cell": {"a": 3.925, "c": 7.886}, "sites": [["Rh", "1a", 0, 0, 0], ["Pd", "1c", 0.5, 0.5, 0], ["Pd", "1d", 0.5, 0.5, 0.5], ["Pd", "4i", 0, 0.5, 0.2424], ["Au", "1b", 0, 0, 0.5]], "relaxed_in": "r²SCAN", "starting_structure": "a calculated one from the Alexandria database"}, "ground_state": {"method": "r²SCAN", "program": "dft", "energy_above_hull_meV_per_atom": 29, "magnetic_order": "ferromagnetic"}, "notes_on_the_results": {"notes": ["Spin–orbit coupling is added to the collinear state by second variation. In r²SCAN the spin moments within atomic spheres are Rh 1.41, Pd1 0.52, Pd2 0.32, Pd3 0.43, Au 0.06 μB. The magnetic atoms are taken to be those of Rh.", "The easy axis is c. Spins at right angles to it, along a, cost 0.89 meV per magnetic atom more, so K = 1.17 MJ/m³, to within about 0.09 from the k-points and how they are summed.", "In meV per magnetic atom, the energy along a less that along c is made of +0.76 from spin–orbit coupling in second variation with smearing, +0.14 from removing the smearing and −0.01 from the dipolar fields between the atoms (without a sample's shape). Half the change in each element's spin–orbit energy is Rh +0.25, Pd +0.36, Au +0.18. That splits what two elements cause together equally between them, and would add up to the first part if second order were exact.", "Orbital moments are means over a site's atoms, projected on orthogonalised (Löwdin) atomic orbitals, in second variation, and positive where parallel to the atom's spin.", "The dipolar part is summed over the spin density of the run without spin–orbit coupling. It leaves out each atom's field on itself, taking an atom to be all the points that lie nearest to it.", "In its projected form, r²SCAN sees the spin density only along the direction that is being tested, so a tilt of the spins away from that direction has no exchange field.", "The finest k-mesh has 11,664 points. The directions' energies are summed on it by tetrahedra, which have no smearing but converge more slowly with the k-mesh. The density, the spin and orbital moments and the elements' shares have a Gaussian smearing of 0.1 eV. The PAW data and the cutoff, of 495 eV, are the defaults of the DFT code."]}, "run_times": {"this_property": ["r²SCAN single point (8 atoms, 432 k-points, spin-polarised): 40 s on 4 vCPUs (Intel Xeon).", "NumPy and SciPy, dipolar sum over the spin density: 4 s on 4 vCPUs (Intel Xeon).", "r²SCAN single point with force-theorem magnetic anisotropy, continued from the converged state, 2 runs (8 atoms, 432 k-points, spin-polarised): 5.5 min (3,456-point k-mesh for the non-self-consistent bands) and 11 min (11,664-point k-mesh for the non-self-consistent bands) on 4 vCPUs (Intel Xeon).", "Together these used 69 vCPU-minutes."]}}